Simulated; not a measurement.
{"formula": "CaZn2P2", "space_group": "P-3m1", "property": "electronic permittivity and Born charges", "method": {"name": "HSE06 perturbation theory, with the ions held, on the structure from r²SCAN", "program": "dft", "known_error": "In our tests of HSE06 on 19 crystals without moments, the electronic permittivity was typically 2% from the measured one, and at worst 35% too low."}, "notes": ["The indices and the reflectance, at normal incidence, hold well below the gap and above the vibrations, and the polarisability is by Clausius and Mossotti's relation. A single permittivity is a mean over directions, and the single index and the reflectance follow from the mean electronic permittivity. The principal indices are listed lowest first, and the birefringence is their spread.", "Tensors have x along a and y in the plane of a and b, and a Born tensor is that of the atom at its site's listed position, with a row for each direction of the field.", "The structure's stability wasn't tested in HSE06.", "The remaining notes are on the crystal's structure and ground state.", "The gap in r²SCAN is typically 20 to 30% too narrow, by our tests."], "caution": "Some of these results are doubtful; see the notes after them.", "values": {"electronic_permittivity": 8.97, "refractive_index": 3.0, "principal_refractive_indices": [2.97, 3.008, 3.008], "birefringence": 0.038, "reflectance_below_the_gap": 0.249, "electronic_polarisability_Å3_per_formula_unit": 16.5, "electronic_permittivity_tensor": [[9.05, 0, 0], [0, 9.05, 0], [0, 0, 8.82]], "born_charges_e": [{"site": "Ca", "mean": 2.58, "tensor": [[2.22, 0, 0], [0, 2.22, 0], [0, 0, 3.28]]}, {"site": "Zn", "mean": 1.79, "tensor": [[1.9, 0, 0], [0, 1.9, 0], [0, 0, 1.56]]}, {"site": "P", "mean": -3.08, "tensor": [[-3.01, 0, 0], [0, -3.01, 0], [0, 0, -3.21]]}]}, "structure": {"cell": {"a": 4.014, "c": 6.811}, "sites": [["Ca", "1a", 0, 0, 0], ["Zn", "2d", "1/3", "2/3", 0.3668], ["P", "2d", "1/3", "2/3", 0.7366]], "relaxed_in": "r²SCAN", "starting_structure": "a measured one from the Crystallography Open Database"}, "ground_state": {"method": "r²SCAN", "program": "dft", "energy_above_hull_meV_per_atom": 0, "magnetic_order": "none"}, "notes_on_the_results": {"notes": ["Where the gap without exact exchange is narrow or closed, as it is here, HSE06's electronic permittivity can be far off."]}, "run_times": {"this_property": ["HSE06 single point (5 atoms, 144 k-points): 19 s on 16 vCPUs (AMD EPYC).", "HSE06 DFPT permittivity and Born charges with their ground state (5 atoms, 144 k-points, 600-point k-mesh for the field's response in a reduced basis, 18-point k-mesh for the exact exchange in that response): 4.8 min on 16 vCPUs (AMD EPYC).", "Together these used 82 vCPU-minutes."]}}